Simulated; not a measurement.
{"formula": "CeScO3Cl", "space_group": "C2/m", "property": "refractive index and optical absorption", "method": {"name": "r²SCAN by independent particles, moved to HSE06's gap, without excitons, local fields, phonons or spin–orbit coupling", "program": "dft", "known_error": "In our tests on 54 crystals with direct gaps over 1.2 eV, it missed the refractive index measured below the gap by 3% on average, while Abbe numbers were about a quarter too high, and absorption near the edge was often only half the measured."}, "notes": ["r²SCAN misplaces the f levels of Ce, so the transitions from or to them are unreliable.", "The onsets share the error of HSE06's gap. In our three tests on gaps that end in an empty f level, HSE06 without spin–orbit coupling lay 0 to 1.1 eV above the measured optical gap.", "The remaining notes are on the crystal's structure and ground state.", "The gap in r²SCAN is typically 20 to 30% too narrow, by our tests."], "caution": "Some of these results are doubtful; see the notes after them.", "values": {"refractive_index_at_long_wavelengths": 2.07, "electronic_permittivity": 4.28, "refractive_index_at_589_nm": 2.16, "refractive_index_at_589_nm_by_polarisation": {"at 15° from a": 2.09, "at 34° from c": 2.17, "along b": 2.21}, "birefringence_at_long_wavelengths": 0.097, "birefringence_at_589_nm": 0.118, "abbe_number": 15, "onset_of_direct_absorption_at_1_per_μm_eV": 3.58, "onset_above_band_gap_eV": 0.02, "onset_of_direct_absorption_at_10_per_μm_eV": 3.74, "direct_absorption_at_589_nm_per_μm": 0, "efficiency_of_an_ideal_solar_cell_0.5_μm_thick_by_direct_absorption_percent": 0.9}, "structure": {"cell": {"a": 10.366, "b": 4.023, "c": 10.066, "beta": 109.29}, "sites": [["Ce", "4i", 0.223, 0, 0.2097], ["Sc", "4i", 0.3789, 0, 0.5665], ["O", "4i", 0.1718, 0, 0.4182], ["O", "4i", 0.3411, 0, 0.7633], ["O", "4i", 0.4126, 0, 0.3697], ["Cl", "4i", 0.1096, 0, 0.9005]], "relaxed_in": "r²SCAN", "starting_structure": "a calculated one, made by putting other elements into a structure from the Materials Project or the Crystallography Open Database and relaxing it with the learned potential PET-OMat"}, "ground_state": {"method": "r²SCAN", "program": "dft", "energy_above_hull_meV_per_atom": 31, "magnetic_order": "none"}, "notes_on_the_results": {"notes": ["Every transition is moved up by 1.39 eV, which makes the least direct gap 3.57 eV, as in HSE06. That is also its band gap, to within 0.02 eV.", "The transition across r²SCAN's least direct gap, at Γ, is weak: its Kane energy 2|p|²/m is 0.10 eV, as a mean over polarisations. That is summed over the 2 transitions within about 0.03 eV of the lowest. No transition at that point up to 3.0 eV higher has a mean Kane energy of 1 eV.", "The polarisations' onsets lie close together: their spread, from where one reaches 1 per μm to where all do, is 0.08 eV.", "Up to 11 eV, the mean ε₂, smoothed by 0.1 eV, has a peak of 5.2 at 4.2 eV.", "Spin–orbit coupling, which is left out, narrows the least direct gap by 0.14 eV, and may move the onsets by as much."]}, "run_times": {"this_property": ["HSE06 single point with band energies (12 atoms, 54 k-points, bands at 8 k-points): 74 s on 16 vCPUs (AMD EPYC).", "r²SCAN single point with independent-particle optics (12 atoms, 98 k-points, 123 bands, k·p interpolation between the k-points): 60 s on 4 vCPUs (Intel Xeon).", "r²SCAN single point with independent-particle optics (12 atoms, 98 k-points, 1 k-point for the optics, 53 empty bands): 25 s on 4 vCPUs (Intel Xeon).", "Together these used 25 vCPU-minutes."]}}